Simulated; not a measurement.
{"stack_from_the_bottom_up": "Al3Ti(112) | 7 atomic planes of N-terminated TiN(111) | Al3Ti(112)", "subject": "The electrical resistance and the adhesion of a thin crystalline layer between two conductors, as at the floor of a via in a chip's wiring.", "series": ["Conductors on both sides of 7 atomic planes of N-terminated TiN(111) (what changes is the conductor, and with it the match of the lattices)", "Liners between two crystals of Al3Ti(112) (what changes is the liner, which is one sheet, a film of about 1 nm, or a few such films)"], "method": {"structure": "Plane-wave PAW r²SCAN in our DFT code, at 0 K, with a smooth cutoff centred on 510 eV and no spin–orbit coupling. The slab has 182 atoms and 81 Å², with vacuum beyond it and a dipole correction. Its crystals share one plane lattice, at which each bulk was relaxed along the normal. Each lead's outer planes keep that bulk's spacing, and the upper ones move as one block. The rest was relaxed with 10 k-points in the plane and 0.2 eV of Gaussian smearing, without spin.", "search": "The learned potentials PET-MAD-XS and PET-MAD proposed forms, in 1,125 relaxations and short anneals. Those varied each crystal's translation and twin, and the number of each lead's atoms at its face (by whole formula units), which come from or go to its bulk. The first, independent searches ended 0.00 and 0.11 J/m² over PET-MAD's lowest, and others went on from their forms, so a lower one may well exist. r²SCAN relaxed 6 forms, and the lowest that kept both leads' crystals whole is given. The faces, their terminations and orientation, and the repeat were chosen, and not searched. The interfaces were kept sharp, so mixing and reaction weren't tried.", "resistance": "Landauer transmission at zero bias between two semi-infinite perfect crystals, from plane-wave PAW DFT in our DFT code, in r²SCAN, PBEsol and LAK (the meta-GGA of Lebeda, Aschebrock and Kümmel), all on one structure. The junction's potential comes from a slab of 302 atoms, with about 15 Å or more of each crystal, k-points that span 38 Å or more, a Gaussian smearing of 0.1 eV and no search for lower electronic states. Each crystal's potential comes from a bulk run of its own. The plane waves fade out smoothly around 510 eV in r²SCAN, 480 eV in PBEsol and 570 eV in LAK. The conductance per area, G, is averaged over the electrons' energies at 300 K, with the atoms at rest, and is summed over 56 inequivalent k-points in r²SCAN, on a fixed mesh of 18×6. With G₁ and G₂ the perfect crystals' ballistic conductances, the specific resistance is 1/G − (1/G₁ + 1/G₂)/2, a formula that takes the arriving electrons' directions to be randomised. 1 fΩ m² is 10⁻¹⁵ Ω m².", "adhesion": "The work of adhesion parts two materials. A bare lead is left with a perfect, pure face, for which any atoms come from or go to its bulk, and a film stays on its other side. The stack has the same layers from both ends, so only its upper side was parted. Each half keeps the stack's plane lattice, and was shaken and relaxed by r²SCAN, with no search for reconstructions. The energies are single points with 22 k-points and 0.15 eV of smearing, extrapolated to none, each with a search for lower electronic states, which tries other magnetic orders in r²SCAN only. PBEsol and RPBE use r²SCAN's structures, scaled evenly to their own mean volume of the two leads."}, "checks_and_errors": {"resistance": "This method missed its lab check. On sharp joins of 27 pairs of elemental metals, the main method differed from the resistances measured in cold, mostly sputtered multilayers by a factor of 1.8 on average, with 16 too high, and several off by over threefold. A magnet counted by a quarter of the sum of its two spins' resistances. Without the 4 pairs that mix most in those samples the mean factor was 1.6. Where two pairs' measurements differ by over 75%, it ordered them rightly 83% of the time. Through a layer of h-BN it was many orders of magnitude under the one measurement, whose transferred sheet may not have been in clean contact. We found no usable measurement for a conducting liner, a residue or a compound's join. As a second code, SIESTA with TBtrans repeated 88 of our smaller junctions in PBEsol, on the same structures and by the same formula. Of those, 53 had a liner or residue, and 81 were drawn at random. It gave no result on 2 more. It hadn't finished 2 more. Our DFT code's whole resistance differed from SIESTA's by a median 1.9%, and by at most 17%.", "adhesion": "Works of adhesion missed our lab check, on 12 similar pairs, nearly all with Cu. Clean cells at 0 K differed from the measurements, most of which were made hot, by 99% of their size on average (10 too high).", "our_tests_of_these_stacks": "In 12 stacks, longer leads with refined k-points moved the resistance by under 4%, but by 9% through graphene. In eight, denser k-points moved the work by under 1%. Relaxing 4 Å more of each lead moved the work by up to 3%, and the resistance by up to 4% in six joins and by 5, 9 and 21% through three crystalline films. In 11 such stacks drawn at random, a search of twice the effort from another seed found a form over 0.01 J/m² lower once, by 0.08 J/m². The match matters more: Mo(001) | TiN(001) | Mo(001) had about three times the resistance and twice the adhesion with Mo[100] along TiN[110], atom for atom, as with their cube axes aligned, at 8:9 cells. ", "limits": "The film has no vacancies or grain boundaries, and its atoms are at rest, so it lacks a real film's own resistivity, and its resistance needn't rise with its thickness. A real liner is often amorphous, off its formula or oxidised. A small repeat has no widely spaced misfit dislocations, and fixes the crystals' orientation and strain."}, "layers_in_r²SCAN": {"lower Al3Ti": {"crystal": "D022", "surface_cells": 3, "principal_strains_in_the_plane_percent": [-0.5, -1.4], "strain_along_the_normal_percent": 0.2}, "TiN": {"crystal": "rock salt", "surface_cells": 10, "principal_strains_in_the_plane_percent": [2.9, 1.0], "height_from_its_lowest_atom_to_its_highest_A": 7.51, "mean_and_largest_distance_of_an_atom_from_its_crystal's_site_A": [0.08, 0.23], "least_angle_between_its_closest_rows_of_metal_atoms_and_those_of_the_crystal_below_deg": 28}, "upper Al3Ti": {"crystal": "D022", "surface_cells": 3, "principal_strains_in_the_plane_percent": [-0.5, -1.4], "strain_along_the_normal_percent": 0.2, "least_angle_between_its_closest_rows_of_metal_atoms_and_those_of_the_crystal_below_deg": 28, "orientation": "the lower lead's"}, "atoms_added_to_the_lower_and_the_upper_lead's_perfect_face": [-4, -4]}, "resistance": {"by_method": {"r²SCAN": {"specific_resistance_fOhm_m2": 6.63, "conductance_per_fOhm_m2": 0.1168, "perfect_crystal's_ballistic_conductance_per_fOhm_m2": 0.517, "percent_of_channels_reflected": 77.4, "change_in_the_resistance_on_every_other_k_point_percent": -3.8}, "PBEsol": {"specific_resistance_fOhm_m2": 6.32, "conductance_per_fOhm_m2": 0.121, "perfect_crystal's_ballistic_conductance_per_fOhm_m2": 0.515, "percent_of_channels_reflected": 76.5, "change_in_the_resistance_on_every_other_k_point_percent": -2.4}, "LAK": {"specific_resistance_fOhm_m2": 6.75, "conductance_per_fOhm_m2": 0.1153, "perfect_crystal's_ballistic_conductance_per_fOhm_m2": 0.519, "percent_of_channels_reflected": 77.8, "change_in_the_resistance_on_every_other_k_point_percent": -4.4}}, "range_across_methods_as_percent_of_their_mean": 6.5, "what_it_adds_to_a_via_of_10_by_10_nm_in_r²SCAN_ohm": 66.3}, "adhesion": {"TiN | upper Al3Ti": {"work_of_adhesion_J_m2": {"r²SCAN": 3.48, "PBEsol": 4.01, "RPBE": 2.79}, "work_functions_of_the_parted_faces_in_r²SCAN_eV": {"lower half": 6.63, "upper half": 4.13}}}, "other_low_forms": [{"r²SCAN_energy_over_the_given_form_J_m2": 0.01, "r²SCAN_specific_resistance_fOhm_m2": 7.43}], "with_copper_for_comparison": {"Cu(111) | 7 atomic planes of N-terminated TiN(111) | Cu(111)": {"specific_resistance_fOhm_m2": {"r²SCAN": 2.62, "PBEsol": 2.2, "LAK": 2.89}, "work_of_adhesion_J_m2": {"r²SCAN": 1.85, "PBEsol": 2.19, "RPBE": 0.94}}}, "bonds_and_charges_in_r²SCAN": {"lower Al3Ti | TiN": {"spacing_of_the_two_first_layers_A": 1.03, "their_ranges_of_heights_A": [0.07, 0.22], "pairs_of_the_two_materials": {"Al-N": {"shortest_A": 1.93, "within_2.3_A": {"per_nm2": 22.3, "mean_A": 2.01}}, "Al-Ti": {"shortest_A": 2.84, "within_3.19_A": {"per_nm2": 22.3, "mean_A": 2.9}}, "Ti-N": {"shortest_A": 1.98, "within_2.59_A": {"per_nm2": 7.4, "mean_A": 2.05}}, "Ti-Ti": {"shortest_A": 2.88, "within_3.48_A": {"per_nm2": 7.4, "mean_A": 2.91}}}, "atoms_at_the_interface": {"lower Al3Ti": {"Ti": {"atoms": 2, "mean_hirshfeld_moment_muB": 0.0}, "Al": {"atoms": 6, "mean_hirshfeld_moment_muB": 0.0}}, "TiN": {"N": {"atoms": 10, "mean_hirshfeld_moment_muB": 0.0}}}}, "TiN | upper Al3Ti": {"spacing_of_the_two_first_layers_A": 1.03, "their_ranges_of_heights_A": [0.22, 0.07], "pairs_of_the_two_materials": {"N-Al": {"shortest_A": 1.93, "within_2.3_A": {"per_nm2": 22.3, "mean_A": 2.01}}, "N-Ti": {"shortest_A": 1.98, "within_2.59_A": {"per_nm2": 7.4, "mean_A": 2.05}}, "Ti-Al": {"shortest_A": 2.84, "within_3.19_A": {"per_nm2": 22.3, "mean_A": 2.9}}, "Ti-Ti": {"shortest_A": 2.88, "within_3.48_A": {"per_nm2": 7.4, "mean_A": 2.91}}}, "atoms_at_the_interface": {"TiN": {"N": {"atoms": 10, "mean_hirshfeld_moment_muB": 0.0}}, "upper Al3Ti": {"Ti": {"atoms": 2, "mean_hirshfeld_moment_muB": 0.0}, "Al": {"atoms": 6, "mean_hirshfeld_moment_muB": 0.0}}}}, "the leads' deeper relaxed planes": {"lower Al3Ti": {"Ti": {"atoms": 6, "mean_hirshfeld_moment_muB": 0.0}, "Al": {"atoms": 18, "mean_hirshfeld_moment_muB": 0.0}}, "upper Al3Ti": {"Ti": {"atoms": 6, "mean_hirshfeld_moment_muB": 0.0}, "Al": {"atoms": 18, "mean_hirshfeld_moment_muB": 0.0}}}}, "notes": ["r²SCAN found moments of up to 0.6 μB in the stack, 0.6 μB in the lower half and 0.6 μB in the upper half, counting the slab's far faces. The other methods' single points lost them, so those moments may be an artefact of r²SCAN."], "structure": {"about": "The relaxed slab. Its first 24 atoms and its next 24 are perfect crystal, which the lower and the upper lead continue.", "cell_A": [[5.3337, 0.0, 0.0], [0.0, 15.1146, 0.0], [0.0, 0.0, 42.0]], "atoms_A": [["Al", 5.159, 8.205, 8.791], ["Al", 5.159, 3.166, 8.791], ["Al", 5.159, 13.243, 8.791], ["Al", 2.49, 8.205, 8.791], ["Al", 2.49, 3.166, 8.791], ["Al", 2.49, 13.243, 8.791], ["Al", 3.825, 10.724, 8.791], ["Al", 3.825, 5.685, 8.791], ["Al", 3.825, 0.647, 8.791], ["Ti", 1.158, 10.724, 8.791], ["Ti", 1.158, 5.685, 8.791], ["Ti", 1.158, 0.647, 8.791], ["Al", 2.492, 6.772, 6.5], ["Al", 2.492, 1.734, 6.5], ["Al", 2.492, 11.81, 6.5], ["Al", 5.157, 6.772, 6.5], ["Al", 5.157, 1.734, 6.5], ["Al", 5.157, 11.81, 6.5], ["Al", 1.158, 9.291, 6.5], ["Al", 1.158, 4.253, 6.5], ["Al", 1.158, 14.329, 6.5], ["Ti", 3.825, 9.291, 6.5], ["Ti", 3.825, 4.253, 6.5], ["Ti", 3.825, 14.329, 6.5], ["Ti", 2.913, 10.822, 32.135], ["Ti", 2.913, 5.784, 32.135], ["Ti", 2.913, 0.745, 32.135], ["Al", 0.246, 10.822, 32.135], ["Al", 0.246, 5.784, 32.135], ["Al", 0.246, 0.745, 32.135], ["Al", 4.245, 8.303, 32.135], ["Al", 4.245, 3.264, 32.135], ["Al", 4.245, 13.341, 32.135], ["Al", 1.581, 8.303, 32.135], ["Al", 1.581, 3.264, 32.135], ["Al", 1.581, 13.341, 32.135], ["Ti", 0.246, 12.254, 34.426], ["Ti", 0.246, 7.216, 34.426], ["Ti", 0.246, 2.178, 34.426], ["Al", 2.913, 12.254, 34.426], ["Al", 2.913, 7.216, 34.426], ["Al", 2.913, 2.178, 34.426], ["Al", 1.579, 9.735, 34.426], ["Al", 1.579, 4.697, 34.426], ["Al", 1.579, 14.774, 34.426], ["Al", 4.247, 9.735, 34.426], ["Al", 4.247, 4.697, 34.426], ["Al", 4.247, 14.774, 34.426], ["N", 3.428, 12.596, 16.711], ["N", 0.746, 13.972, 16.914], ["N", 3.151, 0.477, 16.767], ["N", 0.739, 2.038, 16.92], ["N", 3.43, 3.427, 16.748], ["N", 0.705, 4.908, 16.883], ["N", 3.229, 6.506, 16.814], ["N", 0.777, 8.084, 16.924], ["N", 3.439, 9.47, 16.707], ["N", 0.648, 11.028, 16.751], ["Ti", 4.36, 11.019, 18.041], ["Ti", 1.622, 12.512, 18.123], ["Ti", 4.232, 14.073, 18.035], ["Ti", 1.477, 0.447, 18.048], ["Ti", 4.229, 1.948, 18.027], ["Ti", 1.616, 3.473, 18.188], ["Ti", 4.306, 5.026, 18.0], ["Ti", 1.498, 6.503, 18.052], ["Ti", 4.211, 7.932, 18.023], ["Ti", 1.623, 9.555, 18.113], ["N", 5.147, 12.541, 19.257], ["N", 2.475, 14.061, 19.244], ["N", 5.101, 0.447, 19.231], ["N", 2.475, 1.937, 19.271], ["N", 5.125, 3.468, 19.266], ["N", 2.486, 4.993, 19.264], ["N", 5.13, 6.5, 19.248], ["N", 2.494, 7.999, 19.254], ["N", 5.152, 9.522, 19.254], ["N", 2.523, 11.034, 19.258], ["Ti", 0.697, 11.029, 20.522], ["Ti", 3.369, 12.537, 20.472], ["Ti", 0.703, 14.054, 20.454], ["Ti", 3.375, 0.448, 20.404], ["Ti", 0.688, 1.932, 20.458], ["Ti", 3.373, 3.458, 20.522], ["Ti", 0.672, 5.011, 20.497], ["Ti", 3.4, 6.466, 20.43], ["Ti", 0.699, 8.019, 20.404], ["Ti", 3.384, 9.545, 20.468], ["N", 1.596, 12.53, 21.682], ["N", 4.259, 14.05, 21.669], ["N", 1.549, 0.443, 21.668], ["N", 4.253, 1.955, 21.672], ["N", 1.578, 3.478, 21.672], ["N", 4.276, 4.977, 21.679], ["N", 1.586, 6.484, 21.662], ["N", 4.28, 8.009, 21.66], ["N", 1.597, 9.54, 21.655], ["N", 4.305, 11.03, 21.695], ["Ti", 2.595, 11.03, 22.878], ["Ti", 5.173, 12.518, 22.891], ["Ti", 2.449, 14.08, 22.803], ["Ti", 5.046, 0.458, 22.884], ["Ti", 2.449, 1.922, 22.812], ["Ti", 5.195, 3.545, 22.903], ["Ti", 2.574, 4.974, 22.874], ["Ti", 5.1, 6.45, 22.926], ["Ti", 2.456, 8.003, 22.738], ["Ti", 5.177, 9.529, 22.899], ["N", 3.326, 12.62, 24.012], ["N", 0.644, 13.995, 24.215], ["N", 3.423, 0.448, 24.175], ["N", 0.632, 2.007, 24.218], ["N", 3.295, 3.393, 24.002], ["N", 0.843, 4.971, 24.113], ["N", 3.367, 6.568, 24.043], ["N", 0.642, 8.049, 24.177], ["N", 3.333, 9.439, 24.007], ["N", 0.921, 11.0, 24.159], ["Ti", 1.642, 0.447, 25.152], ["Ti", 1.699, 6.556, 25.115], ["Al", 4.155, 2.14, 25.184], ["Al", 4.167, 13.905, 25.177], ["Al", 1.73, 9.471, 25.132], ["Al", 1.669, 3.515, 25.151], ["Al", 1.695, 12.488, 25.147], ["Al", 4.126, 8.054, 25.114], ["Ti", 2.882, 2.909, 27.563], ["Ti", 2.877, 13.089, 27.579], ["Ti", 2.871, 8.043, 27.524], ["Al", 0.215, 2.865, 27.468], ["Al", 0.199, 12.941, 27.51], ["Al", 0.211, 7.888, 27.459], ["Al", 4.203, 0.372, 27.53], ["Al", 4.212, 10.481, 27.493], ["Al", 4.177, 5.425, 27.458], ["Al", 1.556, 0.388, 27.78], ["Al", 1.613, 10.535, 27.612], ["Al", 1.573, 5.38, 27.61], ["Ti", 0.235, 4.367, 29.797], ["Ti", 0.227, 14.416, 29.846], ["Ti", 0.245, 9.402, 29.784], ["Al", 2.906, 4.367, 29.831], ["Al", 2.901, 14.418, 29.886], ["Al", 2.914, 9.404, 29.832], ["Al", 1.564, 1.871, 29.889], ["Al", 1.561, 11.931, 29.863], ["Al", 1.571, 6.89, 29.842], ["Al", 4.239, 1.835, 29.814], ["Al", 4.232, 11.912, 29.832], ["Al", 4.241, 6.878, 29.796], ["Ti", 2.429, 11.031, 15.775], ["Ti", 2.373, 4.92, 15.812], ["Al", 5.249, 9.336, 15.742], ["Al", 5.239, 12.686, 15.749], ["Al", 2.342, 2.005, 15.794], ["Al", 2.404, 7.96, 15.775], ["Al", 2.376, 14.103, 15.778], ["Al", 5.28, 3.422, 15.812], ["Ti", 1.189, 8.561, 13.363], ["Ti", 1.195, 13.496, 13.346], ["Ti", 1.2, 3.428, 13.402], ["Al", 3.857, 8.604, 13.458], ["Al", 3.873, 13.644, 13.416], ["Al", 3.859, 3.582, 13.467], ["Al", 5.202, 11.099, 13.396], ["Al", 5.193, 0.989, 13.432], ["Al", 5.227, 6.045, 13.468], ["Al", 2.516, 11.081, 13.146], ["Al", 2.458, 0.935, 13.315], ["Al", 2.498, 6.09, 13.314], ["Ti", 3.836, 7.102, 11.128], ["Ti", 3.844, 12.169, 11.08], ["Ti", 3.827, 2.068, 11.142], ["Al", 1.165, 7.103, 11.095], ["Al", 1.17, 12.166, 11.039], ["Al", 1.158, 2.066, 11.094], ["Al", 2.507, 9.598, 11.037], ["Al", 2.511, 14.654, 11.063], ["Al", 2.501, 4.58, 11.083], ["Al", 5.166, 9.635, 11.112], ["Al", 5.173, 14.672, 11.093], ["Al", 5.164, 4.592, 11.129]]}, "run_times": ["r²SCAN relaxation of a bulk crystal, in our DFT code (4 atoms): 19 s on 16 vCPUs (AMD EPYC).", "r²SCAN relaxation of a bulk crystal, in our DFT code (2 atoms): 5 s on 8 vCPUs (AMD EPYC).", "r²SCAN relaxation of the bulk crystals on their common plane lattice, in our DFT code (4 atoms): 217 s on 16 vCPUs (Intel Xeon).", "search for the stack's forms with the learned potentials PET-MAD-XS and PET-MAD, 4 runs (182 atoms): 1,283 to 3,172 s each on 16 vCPUs (AMD EPYC).", "r²SCAN relaxation of the stack, in our DFT code, 6 runs (182 atoms): 221 to 2,662 s each on 32 vCPUs (AMD EPYC, Intel Xeon).", "r²SCAN single point of a strained bulk crystal, in our DFT code (4 atoms): 123 s on 16 vCPUs (Intel Xeon).", "r²SCAN single point, in our DFT code, 3 runs (126 to 182 atoms): 96 to 190 s each on one H100.", "r²SCAN relaxation of one of the parted halves, in our DFT code (126 atoms): 205 s on 32 vCPUs (Intel Xeon).", "PBEsol relaxation of a bulk crystal, in our DFT code (4 atoms): 27 s on 16 vCPUs (AMD EPYC).", "PBEsol single point, in our DFT code (126 atoms): 1,552 s on 32 vCPUs (Intel Xeon).", "RPBE relaxation of a bulk crystal, in our DFT code (4 atoms): 24 s on 16 vCPUs (AMD EPYC).", "RPBE single point, in our DFT code (126 atoms): 768 s on 32 vCPUs (Intel Xeon).", "r²SCAN relaxation of one of the parted halves, in our DFT code, 2 runs (60 atoms): 224 to 476 s each on 16 vCPUs (Intel Xeon, Intel Xeon Platinum 8259CL).", "r²SCAN single point, in our DFT code, 2 runs (60 atoms): 5,020 to 6,492 s each on 16 vCPUs (Intel Xeon, Intel Xeon Platinum 8259CL).", "PBEsol single point, in our DFT code (60 atoms): 798 s on 16 vCPUs (Intel Xeon).", "RPBE single point, in our DFT code (60 atoms): 950 s on 16 vCPUs (Intel Xeon).", "PBEsol single point, in our DFT code (182 atoms): 32 s on one H100.", "RPBE single point, in our DFT code (182 atoms): 52 s on one H100.", "PBEsol single point of a strained bulk crystal, in our DFT code (4 atoms): 79 s on 16 vCPUs (Intel Xeon 6975P-C).", "RPBE single point of a strained bulk crystal, in our DFT code (4 atoms): 78 s on 16 vCPUs (Intel Xeon 6975P-C).", "r²SCAN transmission in our DFT code, 2 runs (302 atoms): 116 to 127 s each on one H100.", "PBEsol transmission in our DFT code (302 atoms): 104 s on one H100.", "LAK transmission in our DFT code (302 atoms): 136 s on one H100."]}